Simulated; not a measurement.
{"formula": "Ba2USe2S2", "space_group": "I4/mmm", "property": "electric field gradients and quadrupole couplings", "method": {"name": "r²SCAN+rVV10", "program": "dft", "known_error": "In our tests on 74 crystals, none a known magnet or with a U, 83 quadrupole couplings lay typically 10% from the measured ones, but small ones can be far off, and in four salts with nearly degenerate d orbitals Fe's Mössbauer splittings were mostly 1.6 to 3 times too large."}, "notes": ["The gradients are for atoms at rest. Vzz is the tensor's principal value of largest size. A coupling is the size of eQVzz/h, for the isotope's tabulated quadrupole moment Q (Stone, IAEA, INDC(NDS)-0833, 2021).", "Spin–orbit coupling is left out, which can move the gradients at and beside U. In our tests it moved some heavy elements' by next to nothing, and Bi's in Bi₂Se₃ by over half.", "The gradients are those of the magnetic state, whose order, uneven filling of the orbitals or slight distortion can give a site a gradient or an asymmetry that the structure's symmetry forbids. Where it makes a site's atoms differ, the largest is given. An NQR line leaves out the hyperfine field of that order, which would split it.", "The remaining notes are on the crystal's structure and ground state.", "A partly filled 5f shell has several states in r²SCAN, and a calculation can end in one that is up to 0.1 eV per atom above the lowest, with another gap and another ranking of the magnetic orders.", "The ground state's moments on uranium are the spins alone, without the orbital moments that spin–orbit coupling brings. The real moments on uranium, and their order, may be quite different, or they may vanish.", "r²SCAN puts the filled 5f levels of uranium too high and the empty ones too low, which can close a gap, and then makes its magnetic order unreliable.", "r²SCAN+rVV10 can give a metal moments that are too large, or that the real one lacks, and can choose the wrong order."], "caution": "Some of these results are doubtful; see the notes after them.", "values": {"sites": {"Ba": {"Vzz_1e21_V_per_m2": -4.77, "asymmetry": 0.0, "isotope": "137Ba", "quadrupole_coupling_size_MHz": 27.2, "highest_NQR_line_MHz": 13.6}, "U": {"Vzz_1e21_V_per_m2": null}, "Se": {"Vzz_1e21_V_per_m2": -6.72, "asymmetry": 0.0}, "S": {"Vzz_1e21_V_per_m2": -3.11, "asymmetry": 0.52, "Vzz_axis": "at right angles to c (towards a neighbouring U)", "isotope": "33S", "quadrupole_coupling_size_MHz": 5.22, "highest_NQR_line_MHz": 2.73}}}, "structure": {"cell": {"a": 5.202, "c": 16.53}, "sites": [["Ba", "4e", 0, 0, 0.3618], ["U", "2a", 0, 0, 0], ["Se", "4e", 0, 0, 0.1699], ["S", "4c", 0, 0.5, 0]], "relaxed_in": "r²SCAN+rVV10", "starting_structure": "a calculated one from the Alexandria database"}, "ground_state": {"method": "r²SCAN+rVV10", "program": "dft", "energy_above_hull_meV_per_atom": 54, "magnetic_order": "ferromagnetic", "kind_of_order_is_decided_in_this_method": false}, "notes_on_the_results": {"notes": ["In 10²¹ V/m², Vzz comes out as +16.0 (asymmetry 0.00) at U. That isn't given as a value, since the f shell may be partly filled, and this calculation can't be relied on for which of its orbitals are filled.", "By Löwdin's projections, S's p orbital along the axis of Vzz holds 1.48 electrons, and the two across it 1.56 each on average. These counts move charge from anions to cations, so they compare only between sites with like neighbours, and to about 0.03 electron. In our tests an imbalance of under 0.2 electron followed the gradient poorly.", "At Ba and Se, a coarser mesh of k-points may change the gradient by up to a quarter, or by 0.04 × 10²¹ V/m² where it is small.", "The remaining notes are on the crystal's structure and ground state.", "The magnetic order is undecided, since the lowest states are too close to rank with confidence.", "The magnetic order is in doubt, since the runs that ranked the orders may have filled the orbitals differently.", "Spin–orbit coupling takes the ground state's density of states at the Fermi level from 0.26 to 0.56 per eV per atom. So large a change may come from a sharp peak, and is then unreliable."]}, "run_times": {"this_property": ["r²SCAN+rVV10 single point with electric field gradients, 2 runs (7 atoms, spin-polarised): 47 s (864 k-points) and 1.7 min (1,944 k-points) on 16 vCPUs (Intel Xeon).", "r²SCAN+rVV10 single point (7 atoms, 392 k-points, spin-polarised): 29 s on 16 vCPUs (Intel Xeon).", "Together these used 47 vCPU-minutes."]}}